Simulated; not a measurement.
{"formula": "CsCl3", "space_group": "R-3m", "property": "relaxed structure and formation energy", "method": {"name": "r²SCAN+rVV10", "program": "dft"}, "notes": ["The hull is built from a list of measured and predicted phases of these elements, in the same method. Most of those were relaxed by a learned potential and then loosely by DFT, which in a few left the potential's cell as it was.", "A label such as Cl1 counts that element's sites, in the structure's order.", "The formation energy is relative to bcc Cs and Cl₂ molecules.", "DFT overbinds the Cl₃⁻ ion. In our test of the free ion, Cl⁻ and Cl₂ bind by 1.07 eV in CCSD(T), but by 1.50 in r²SCAN and 1.29 in HSE06. So a crystal that holds it can seem more stable than it is, by about that difference for each ion. In our tests on three salts of Br₃⁻ and I₃⁻, which are measured from the solid halogens, r²SCAN and HSE06 differed by under 0.1 eV, against 0.6 to 0.7 for those of F₃⁻.", "The gap of a halide in r²SCAN+rVV10 is typically 25 to 35% too narrow, by our tests."], "values": {"formation_energy_eV_per_atom": -1.335, "energy_above_hull_meV_per_atom": 0, "cohesive_energy_eV_per_atom": 2.51, "band_gap_eV": 2.77, "gap_is_direct": false, "least_direct_gap_eV": 2.91, "density_g_per_cm3": 3.24, "volume_Å3_per_atom": 30.63, "magnetic_order": "none", "dimensions_of_bonding": 3, "is_polar": false, "nearest_neighbours_Å": {"Cl–Cl": 2.3, "Cs–Cl": 3.41}, "neighbours": {"Cs": "8 Cl (2 at 3.41 and 6 at 3.54 Å) [CsCl₈ hexagonal bipyramid; 6 more Cl at 4.00 Å]", "Cl1": "2 Cl at 2.30 Å (180° apart)", "Cl2": "1 Cl at 2.30 Å and 4 Cs (1 at 3.41 and 3 at 3.54 Å)"}, "lowest_mixture_of_other_formulas": [{"formula": "CsCl4", "space_group": "P2_1/c", "share_of_atoms": 0.833, "formation_energy_eV_per_atom": -1.106, "structure_is_by_analogy": true}, {"formula": "CsCl", "space_group": "Pm-3m", "share_of_atoms": 0.167, "formation_energy_eV_per_atom": -2.341, "structure_is_from": "the Materials Project"}], "energy_above_that_mixture_meV_per_atom": -23}, "structure": {"cell": {"a": 6.096, "c": 11.419}, "sites": [["Cs", "3a", 0, 0, 0], ["Cl", "3b", 0, 0, 0.5], ["Cl", "6c", 0, 0, 0.2986]], "relaxed_in": "r²SCAN+rVV10", "before_relaxation": {"source": "a calculated one from the Open Quantum Materials Database", "space_group": "P-1", "cell": {"a": 5.302, "b": 5.852, "c": 5.928, "alpha": 97.11, "beta": 116.47, "gamma": 91}, "sites": [["Cs", "1a", 0, 0, 0], ["Cl", "1e", 0.5, 0.5, 0], ["Cl", "2i", 0.3393, 0.1953, 0.6694]]}}, "notes_on_the_results": {"notes": ["DFT reaches this structure both by itself and after a learned potential has taken the relaxation's first steps. No distortion of lower symmetry was looked for, except any that an order of spins or orbitals brings, so the crystal may be unstable against one.", "The crystal's relaxation began in space group P-1 with 4 atoms in the primitive cell, and ended within 0.03 Å of the higher symmetry of space group R-3m.", "Another structure of this formula, one built by analogy with a form of CsBr₃, in space group Pnma, lies 3 meV per atom above the crystal, which counts as a tie, and its volume is about 7% larger.", "No moments survive from a start with parallel spins.", "The band gap is indirect, from the zone-boundary point k = (0, 0.5, 1) to a point near k = (0, 0.01, 0.58). The least direct gap lies at a point near k = (0, 0.32, 0.58). Here k is in the reciprocal axes of the conventional cell."], "on_the_method": {"known_error": "On compounds with a large volume per atom in our tests, it missed measured formation enthalpies by 0.06 eV per atom and volumes by 1.7% on average. Its competing phases and elements may have used any of our builds. Put on one zero, their energies agreed within 0.13 meV per atom in nine of ten, but about one magnetic run in fifty ended in another state."}}, "run_times": {"relaxation_and_ground_state": ["The learned potential PET-MAD, first guess at the structure, which DFT may not use (4 atoms): 13 s on 4 vCPUs (AMD EPYC).", "r²SCAN+rVV10 single point, 2 runs (4 atoms, spin-polarised): 12 s (80 k-points) and 12 s (64 k-points) on 4 vCPUs (Intel Xeon).", "r²SCAN+rVV10 relaxation, 3 runs (4 atoms): from 8 s (60 k-points, 2 steps) to 19 s (48 k-points, 12 steps) on 4 vCPUs (Intel Xeon), summing to 44 s.", "r²SCAN+rVV10 relaxation (4 atoms, 324 k-points, 2 steps): 8 s on 16 vCPUs (Intel Xeon).", "r²SCAN+rVV10 single point with band energies (4 atoms, 80 k-points, bands at 279 k-points): 7 s on 16 vCPUs (Intel Xeon).", "r²SCAN+rVV10 single point with band energies, 3 runs (4 atoms, 80 k-points): from 9 s (bands at 155 k-points) to 13 s (bands at 75 k-points) on 4 vCPUs (Intel Xeon), summing to 32 s.", "Together these used 12 vCPU-minutes."]}}